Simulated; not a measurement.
{"title": "Ge₂H₆(g) → Ge₂H₅* + H*, at neighbouring atoms of two dimers in one row (bare Ge and bare Ge) on Ge(001)-2×1", "sort": "dissociative adsorption", "process": "epitaxy on Ge from the vapour, or its doping, pretreatment or contamination", "equation": "Ge₂H₆(g) → Ge₂H₅* + H*", "surface": "Ge(001)-2×1: rows of dimers, eight to a cell. It is clean. The site is neighbouring atoms of two dimers in one row (Ge and Ge), which are bare. In the equation, * marks a group on the surface.", "molecules": ["digermane"], "series": [{"series": "dissociative adsorption, as the reaction changes (crystal: Ge; face: (001)-2×1; cover of the other sites: none; at neighbouring atoms of two dimers in one row (bare Ge and bare Ge))", "what_changes": "the reaction", "here": "Ge₂H₆(g) → Ge₂H₅* + H*"}, {"series": "dissociative adsorption, as the crystal changes (reaction: Ge₂H₆(g) → Ge₂H₅* + H*; face: (001)-2×1; cover of the other sites: none; site: neighbouring atoms of two dimers in one row)", "what_changes": "the crystal", "here": "Ge, at neighbouring atoms of two dimers in one row (bare Ge and bare Ge)"}, {"series": "dissociative adsorption, as the site changes (reaction: Ge₂H₆(g) → Ge₂H₅* + H*; crystal: Ge; face: (001)-2×1; cover of the other sites: none)", "what_changes": "the site", "here": "at neighbouring atoms of two dimers in one row (bare Ge and bare Ge)"}, {"series": "dissociative adsorption, as the site's atoms change (reaction: Ge₂H₆(g) → Ge₂H₅* + H*; crystal: Ge; face: (001)-2×1; cover of the other sites: none; site: neighbouring atoms of two dimers in one row)", "what_changes": "the site's atoms", "here": "at neighbouring atoms of two dimers in one row (bare Ge and bare Ge)"}], "method": {"slab": "The slab has 7 atomic layers, and was built at the bulk's r²SCAN+rVV10 lattice constants. Its lowest two layers are held, as is the underside's ending of H. The top's reconstruction and cover were chosen, and weren't tested against others. For this record DFT relaxed all but the 64 held atoms of the slab's 144 (Ge₁₁₂H₃₂), in a periodic cell of 16.00 by 16.00 Å at 90° (2.56 nm²) that is 27.5 Å high.", "dft": "Plane-wave PAW DFT in our DFT code, with a cutoff of 510 eV (around which the plane waves fade out), the single k-point (0.25, 0.25), Gaussian smearing of 0.02 eV and a dipole correction. Each gas is one molecule in a box, at the same cutoff. Structures were converged on r²SCAN+rVV10's own forces, to 0.03 eV/Å unless a doubt says otherwise, by our optimiser, in which a learned potential only chooses the next point. Each energy is then a single point with a search for lower electronic states, magnetic ones included. The values in HSE06-D3(BJ), rev-vdW-DF2 and RPBE are such single points on r²SCAN+rVV10's structures, and not those methods' own minima or saddles. RPBE has no dispersion term, so can put a state that dispersion binds, as it does a large adsorbed molecule, far too high.", "search": "Paths were searched with the potential PET-MAD (PET-MAD-S 1.6, learned from r²SCAN without spin), with D3(BJ) added. From 2 choices of reacting atoms it relaxed 112 poses with the bonds half made, tried to climb from 16 of them to saddles, and drove the bonds from 10 other starts, and found 12 paths, repeats included. 5 of the lowest paths were then tried in DFT. The record gives one that runs downhill from the gas if there is one, and otherwise the lowest, preferring those without side reactions. Each saddle has a negative curvature in DFT, and was followed down on both sides. A lower path, or another reaction altogether, may exist. Any barrier between the gas and the path's start wasn't searched for in DFT.", "zero_point_terms": "They are harmonic, from the vibrations of 15 atoms at and around the reacting bonds, with all the others held. Each is for r²SCAN+rVV10's own states, and needn't suit a method whose value is between others.", "warnings": "The optimiser's points go through the program's interface for dynamics, which can warn of a trajectory's energy whenever the search jumps to an unrelated structure. A real change of electronic state at a given structure shows against its single point, and is then listed as a doubt."}, "known_errors": ["This sort of step missed our check against measurements. Against 3 measured activation energies of hydrides' and HCl's sticking on Si(001) and Ge(001), with zero-point terms added and the lowest of our mechanisms for each, r²SCAN+rVV10 was off by 0.33 eV on average (98% of their mean size), and too low in each. On the same structures the error was 0.26 eV (77%) in HSE06-D3(BJ), 0.21 eV (62%) in rev-vdW-DF2, 0.19 eV (57%) in RPBE. An apparent activation energy of sticking is only a rough measure of the saddle's energy from the gas.", "In 94 random steps of this kind, a second search with two to four times the tries found a path more than 0.1 eV lower, or one with no barrier, in 6, where barriers averaged 1.0 eV. Six slower ones hadn't ended, and neither search can find a mechanism that wasn't among its routes.", "On our structures, mostly of non-metals, VASP's single points repeated 133 of r²SCAN+rVV10's barriers to 0.008 eV on average (1% of their mean size), and 159 reaction energies to 0.012 eV (1%). A finer k-mesh moved such values by under 0.01 eV on average (under 1%), and by 0.17 eV at most.", "Energies are electronic ones, extrapolated to no smearing, with no zero-point, thermal or entropy terms and no spin–orbit coupling. They hold for this slab and coverage, and the slab's size wasn't varied for this case."], "reacting_bonds": {"site_and_mechanism": "Ge₂H₅ goes to a surface Ge atom and H to the other", "bonds_to_form": ["Ge146–Ge15", "H147–Ge11"], "bonds_to_break": ["Ge146–H147"]}, "outcome": "One saddle was found on the path.", "values": [{"quantity": "barrier", "definition": "The energy of the saddle less that of the adsorbed complex. The path itself starts 0.10 eV above the latter, and no barrier between those two was calculated.", "eV": {"r²SCAN+rVV10": 0.46, "HSE06-D3(BJ)": 0.63, "rev-vdW-DF2": 0.5, "RPBE": 0.47}, "agreement": "The slab's 3 methods with dispersion span 0.17 eV, or 37% of r²SCAN+rVV10's value.", "zero_point_term_to_add_eV": {"r²SCAN+rVV10": -0.07}}, {"quantity": "saddle's energy from the gas", "definition": "The energy of the saddle less that of the reactants apart. It's negative where the saddle lies below the gas's level.", "eV": {"r²SCAN+rVV10": -0.16, "HSE06-D3(BJ)": -0.16, "rev-vdW-DF2": 0.0, "RPBE": 0.67}, "agreement": "The slab's 3 methods with dispersion span 0.16 eV, or 100% of r²SCAN+rVV10's value. RPBE, without dispersion, has the opposite sign to r²SCAN+rVV10.", "zero_point_term_to_add_eV": {"r²SCAN+rVV10": -0.07}}, {"quantity": "reverse barrier", "definition": "The energy of the saddle less that of the path's end.", "eV": {"r²SCAN+rVV10": 1.55, "HSE06-D3(BJ)": 1.63, "rev-vdW-DF2": 1.32, "RPBE": 1.38}, "agreement": "The slab's 3 methods with dispersion span 0.31 eV, or 20% of r²SCAN+rVV10's value.", "zero_point_term_to_add_eV": {"r²SCAN+rVV10": -0.07}}, {"quantity": "largest rise", "definition": "Each method's own largest rise from one state to a later one, between the reactants and the products, among the states that it calculated. In r²SCAN+rVV10 it's from the adsorbed complex to the saddle.", "eV": {"r²SCAN+rVV10": 0.46, "HSE06-D3(BJ)": 0.63, "rev-vdW-DF2": 0.5, "RPBE": 0.67}, "agreement": "The slab's 3 methods with dispersion span 0.17 eV, or 37% of r²SCAN+rVV10's value.", "zero_point_term_to_add_eV": {"r²SCAN+rVV10": -0.07}}, {"quantity": "adsorption energy", "definition": "The energy of the adsorbed complex less that of the reactants apart. It's negative where the gas binds, before it reacts. Only places near the reacting sites were searched.", "eV": {"r²SCAN+rVV10": -0.61, "HSE06-D3(BJ)": -0.79, "rev-vdW-DF2": -0.51, "RPBE": 0.2}, "agreement": "The slab's 3 methods with dispersion agree on the sign, and span 0.28 eV, or 46% of r²SCAN+rVV10's value. RPBE, without dispersion, has the opposite sign to r²SCAN+rVV10.", "zero_point_term_to_add_eV": {"r²SCAN+rVV10": 0.0}}, {"quantity": "reaction energy", "definition": "The energy of the path's end less that of the reactants apart. It's negative where the step releases energy. The product is the minimum in which this path ends, and may not be the lowest.", "eV": {"r²SCAN+rVV10": -1.71, "HSE06-D3(BJ)": -1.8, "rev-vdW-DF2": -1.32, "RPBE": -0.71}, "agreement": "The slab's 3 methods with dispersion agree on the sign, and span 0.48 eV, or 28% of r²SCAN+rVV10's value. RPBE, without dispersion, has the same sign as r²SCAN+rVV10.", "zero_point_term_to_add_eV": {"r²SCAN+rVV10": 0.0}}, {"quantity": "reaction energy to the lowest product found", "definition": "The same equation's energy, to the lowest product of a separate search over sites and conformers, which a learned potential proposed and DFT relaxed. No path to that product was calculated. This case's series take this value. Its route or site, before it relaxed: Ge₂H₅ goes to a surface Ge atom and H to the other. In it Ge11 is bonded to H147, Ge27, Ge23 and Ge12; Ge15 is bonded to Ge146, Ge31, Ge27 and Ge16; Ge146 is bonded to H148, H149, Ge145 and Ge15; H147 is bonded to Ge11.", "eV": {"r²SCAN+rVV10": -1.8, "HSE06-D3(BJ)": -1.9, "rev-vdW-DF2": -1.42, "RPBE": -0.73}, "agreement": "The slab's 3 methods with dispersion agree on the sign, and span 0.48 eV, or 27% of r²SCAN+rVV10's value. RPBE, without dispersion, has the same sign as r²SCAN+rVV10."}], "rate_constants": {"about": "log₁₀ of rates in s⁻¹ over one saddle at one site, by harmonic transition-state theory. Each takes its method's energies, and r²SCAN+rVV10's quantum vibrations of the atoms that the zero-point terms cover, with those under 50 cm⁻¹ raised to that. The spread is that of the methods with dispersion. It isn't the whole error, since tunnelling, other paths, anharmonic motion and the other atoms' entropy are left out. None is given where a barrier is too low for the theory, or from a molecule that the method binds by under 3kT. They haven't been checked against measurements, and aren't rates of growth or etching.", "tables": [{"of": "From the gas over the saddle. It's for a free site and an ideal gas at 1 Torr, and holds while adsorbed molecules mostly desorb again. None is given where they would mostly fill the site.", "rates": [{"celsius": 300, "log10_per_second": {"r²SCAN+rVV10": 2.2, "HSE06-D3(BJ)": 2.3, "rev-vdW-DF2": 0.9, "RPBE": -5.1}, "spread_in_decades": 1.4}, {"celsius": 400, "log10_per_second": {"r²SCAN+rVV10": 2.0, "HSE06-D3(BJ)": 2.0, "rev-vdW-DF2": 0.9, "RPBE": -4.2}, "spread_in_decades": 1.1}, {"celsius": 500, "log10_per_second": {"r²SCAN+rVV10": 1.9, "HSE06-D3(BJ)": 1.9, "rev-vdW-DF2": 0.9, "RPBE": -3.5}, "spread_in_decades": 1.0}]}, {"of": "From the adsorbed complex over the saddle. The molecule can desorb instead, so this doesn't rank gases by how readily they react.", "rates": [{"celsius": 300, "log10_per_second": {"r²SCAN+rVV10": 8.2, "HSE06-D3(BJ)": 6.6, "rev-vdW-DF2": 7.8, "RPBE": null}, "spread_in_decades": 1.6}, {"celsius": 400, "log10_per_second": {"r²SCAN+rVV10": 8.7, "HSE06-D3(BJ)": 7.4, "rev-vdW-DF2": 8.3, "RPBE": null}, "spread_in_decades": 1.3}, {"celsius": 500, "log10_per_second": {"r²SCAN+rVV10": 9.0, "HSE06-D3(BJ)": 7.9, "rev-vdW-DF2": 8.7, "RPBE": null}, "spread_in_decades": 1.1}]}, {"of": "Backwards from the path's end over the saddle.", "rates": [{"celsius": 300, "log10_per_second": {"r²SCAN+rVV10": -0.4, "HSE06-D3(BJ)": -1.2, "rev-vdW-DF2": 1.6, "RPBE": 1.0}, "spread_in_decades": 2.8}, {"celsius": 400, "log10_per_second": {"r²SCAN+rVV10": 1.5, "HSE06-D3(BJ)": 0.9, "rev-vdW-DF2": 3.3, "RPBE": 2.8}, "spread_in_decades": 2.4}, {"celsius": 500, "log10_per_second": {"r²SCAN+rVV10": 3.0, "HSE06-D3(BJ)": 2.4, "rev-vdW-DF2": 4.5, "RPBE": 4.1}, "spread_in_decades": 2.1}]}]}, "states": {"about": "All of these are r²SCAN+rVV10's, unless a key names another method. An atom's number is its place in the cell, and a bonded neighbour is any atom within about 1.3 times the sum of the covalent radii, which at a saddle can be a mere contact. Energies count from the surface before the step, with any arriving gas far away. An imaginary wavenumber is from DFT's curvature along a direction that the optimiser's model gave, so its size is a lower limit. Stiff vibrations are the harmonic ones above 1300 cm⁻¹, of the atoms around the reacting bonds alone. Bader's charges are left out where their basins were doubtful, and on a slab with covalent bonds between like atoms, where their signs can mislead. Löwdin's are on another scale, and are too positive by the electrons that their orbitals miss, as their mean shows. A slab's gap and edges are those of the whole thin slab at its k-points, surface states and underside included, so they aren't the material's own. Those points omit Γ, so they can overstate even the slab's gap, and serve only to compare states. Where a molecule has no bound empty level, its LUMO is a state of its box. The dipole is the whole cell's, and is positive where its positive end is on top.", "in_order": [{"state": "the surface before the step", "is": "a minimum", "bonded_neighbours_Å": {"Ge11": "Ge27 2.44, Ge23 2.44, Ge12 2.53", "Ge15": "Ge27 2.53, Ge16 2.53, Ge31 2.53"}, "loewdin_charges_e": {"Ge11": 0.2, "Ge15": -0.09, "mean of all atoms": 0.03}, "gap_eV": {"r²SCAN+rVV10": 0.72, "HSE06-D3(BJ)": 1.07}, "band_edges_from_the_vacuum_eV": {"r²SCAN+rVV10": {"highest_filled": -5.14, "lowest_empty": -4.41}, "HSE06-D3(BJ)": {"highest_filled": -5.23, "lowest_empty": -4.15}}, "dipole_e_Å": -0.1}, {"state": "the arriving gas", "is": "a molecule of Ge₂H₆", "lengths_Å": {"Ge146–H147": 1.52}, "stiff_vibrations_per_cm": [2136, 2141, 2145, 2146, 2155, 2156], "bonded_neighbours_Å": {"Ge146": "H148 1.52, H149 1.52, H147 1.52, Ge145 2.40", "H147": "Ge146 1.52"}, "loewdin_charges_e": {"Ge146": 0.28, "H147": -0.04, "mean of all atoms": 0.04}, "homo_lumo_gap_eV": {"r²SCAN+rVV10": 6.99, "HSE06-D3(BJ)": 7.16}}, {"state": "the adsorbed complex", "is": "a minimum off the path, the lowest that was found with the gas whole, which may lie at another site", "energy_eV": -0.61, "lengths_Å": {"Ge146–H147": 1.52, "H148–Ge14": 1.91, "Ge146–Ge14": 3.26}, "stiff_vibrations_per_cm": [1743, 2128, 2134, 2150, 2155, 2162], "bonded_neighbours_Å": {"Ge14": "H148 1.91, Ge30 2.46, Ge26 2.46, Ge13 2.57", "Ge146": "H147 1.52, H149 1.53, H148 1.60, Ge145 2.41", "H147": "Ge146 1.52", "H148": "Ge146 1.60, Ge14 1.91"}, "loewdin_charges_e": {"Ge14": 0.17, "Ge146": 0.36, "H147": -0.03, "H148": -0.05, "mean of all atoms": 0.03}, "gap_eV": {"r²SCAN+rVV10": 0.74, "HSE06-D3(BJ)": 1.09}, "dipole_e_Å": 0.22, "other_bonds_since_the_reactants": "Ge14–H148 formed"}, {"state": "the path's start", "is": "a minimum", "energy_eV": -0.51, "lengths_Å": {"Ge146–Ge15": 3.89, "H147–Ge11": 3.23, "Ge146–H147": 1.52}, "other_bonds_since_the_reactants": "Ge16–H151 formed"}, {"state": "the saddle", "is": "a saddle", "energy_eV": -0.16, "lengths_Å": {"Ge146–Ge15": 2.91, "H147–Ge11": 1.82, "Ge146–H147": 1.77}, "angles_deg": {"H147–Ge146–Ge15": 74, "Ge146–H147–Ge11": 153}, "imaginary_wavenumber_per_cm": 170, "stiff_vibrations_per_cm": [1626, 2035, 2078, 2099, 2119], "bonded_neighbours_Å": {"Ge11": "H147 1.82, Ge27 2.43, Ge23 2.50, Ge12 2.58", "Ge15": "Ge27 2.43, Ge31 2.52, Ge16 2.52, Ge146 2.91", "Ge146": "H149 1.53, H148 1.54, H147 1.77, Ge145 2.43, Ge15 2.91", "H147": "Ge146 1.77, Ge11 1.82"}, "loewdin_charges_e": {"Ge11": 0.11, "Ge15": -0.07, "Ge146": 0.26, "H147": -0.05, "mean of all atoms": 0.03}, "gap_eV": {"r²SCAN+rVV10": 0.77, "HSE06-D3(BJ)": 1.12}, "dipole_e_Å": 0.15, "other_bonds_since_the_reactants": "Ge16–H151 formed"}, {"state": "the path's end", "is": "a minimum", "energy_eV": -1.71, "lengths_Å": {"Ge146–Ge15": 2.43, "H147–Ge11": 1.55, "Ge146–H147": 4.21}, "stiff_vibrations_per_cm": [1647, 2012, 2110, 2127, 2130, 2157], "bonded_neighbours_Å": {"Ge11": "H147 1.55, Ge27 2.45, Ge23 2.47, Ge12 2.58", "Ge15": "Ge146 2.43, Ge31 2.45, Ge27 2.46, Ge16 2.51", "Ge146": "H148 1.53, H149 1.53, Ge145 2.41, Ge15 2.43", "H147": "Ge11 1.55"}, "loewdin_charges_e": {"Ge11": 0.06, "Ge15": 0.0, "Ge146": 0.19, "H147": -0.03, "mean of all atoms": 0.03}, "gap_eV": {"r²SCAN+rVV10": 0.76, "HSE06-D3(BJ)": 1.1}, "dipole_e_Å": 0.25, "other_bonds_since_the_reactants": "Ge16–H151 formed"}]}, "structures": {"about": "Positions in Å of the reacting groups and the atoms that hold them, with the vacuum along +z. The slab is periodic in its plane, so two bonded atoms may be printed a cell apart. The minima and saddles are r²SCAN+rVV10's.", "the path's start": "Ge11 9.00 8.01 14.92; Ge12 11.40 8.01 15.73; Ge15 8.61 12.02 15.74; Ge16 11.07 11.99 15.01; Ge23 8.10 5.88 14.13; Ge27 8.09 10.14 14.13; Ge31 8.10 13.88 14.11; Ge145 11.50 12.03 18.19; Ge146 10.05 10.23 18.88; H147 9.31 9.66 17.68; H148 10.90 9.14 19.52; H149 9.06 10.79 19.89; H150 12.84 12.08 18.92; H151 11.96 11.79 16.68; H152 10.85 13.40 18.18", "the saddle": "Ge11 8.92 8.11 15.16; Ge12 11.42 8.04 15.75; Ge15 8.68 11.82 15.42; Ge16 11.16 11.95 14.97; Ge23 8.09 5.94 14.23; Ge27 8.12 10.02 13.88; Ge31 8.07 13.91 14.16; Ge145 10.83 11.72 18.13; Ge146 8.89 10.28 17.88; H147 8.49 9.12 16.61; H148 9.30 9.07 18.75; H149 7.70 10.93 18.59; H150 11.94 11.42 19.15; H151 11.67 11.66 16.75; H152 10.44 13.20 18.18", "the path's end": "Ge11 8.83 7.97 15.38; Ge12 11.38 8.01 15.80; Ge15 8.74 11.99 15.24; Ge16 11.24 11.99 14.92; Ge23 8.13 5.96 14.15; Ge27 8.10 9.92 14.08; Ge31 8.07 14.02 14.04; Ge145 10.96 11.77 18.21; Ge146 8.63 12.10 17.66; H147 8.10 8.03 16.75; H148 7.79 11.02 18.34; H149 8.21 13.47 18.17; H150 11.38 10.35 18.56; H151 11.68 12.01 16.78; H152 11.67 12.79 19.10"}, "run_times": ["relaxations with the learned potential PET-MAD and D3(BJ) (144 atoms): 27 s on 8 vCPUs (AMD EPYC).", "r²SCAN+rVV10 relaxation in our DFT code, with the learned potential PET-MAD choosing the steps, 11 runs (144 to 155 atoms): 70 to 1,431 s each on 16 vCPUs (AMD EPYC, Intel Xeon).", "r²SCAN+rVV10 single point in our DFT code, with a search for lower electronic states, 12 runs (144 to 152 atoms): 153 to 1,496 s each on 16 vCPUs (AMD EPYC, AMD EPYC 9755, Intel Xeon).", "search for the step's paths with the learned potential PET-MAD and D3(BJ) (152 atoms): 3,564 s on 16 vCPUs (AMD EPYC).", "r²SCAN+rVV10 relaxation of a molecule in our DFT code, with the learned potential PET-MAD choosing the steps (8 atoms): 21 s on 8 vCPUs (AMD EPYC).", "r²SCAN+rVV10 single point of a molecule in our DFT code, with a search for lower electronic states (8 atoms): 20 s on 8 vCPUs (AMD EPYC).", "r²SCAN+rVV10 search for saddles and their ends in our DFT code, with the learned potential PET-MAD choosing the steps (152 atoms): 5,009 s on 16 vCPUs (Intel Xeon).", "search for the lowest product with the learned potential PET-MAD and D3(BJ) (152 atoms): 433 s on 16 vCPUs (Intel Xeon).", "rev-vdW-DF2 single point in our DFT code, with a search for lower electronic states, 2 runs (144 to 152 atoms): 159 to 242 s each on 16 vCPUs (AMD EPYC).", "RPBE single point in our DFT code, with a search for lower electronic states, 2 runs (144 to 152 atoms): 130 to 330 s each on 16 vCPUs (AMD EPYC, AMD EPYC 9755).", "HSE06-D3(BJ) single point in our DFT code, with a search for lower electronic states (152 atoms): 41 s on one H100.", "rev-vdW-DF2 single point of a molecule in our DFT code, with a search for lower electronic states (8 atoms): 14 s on 8 vCPUs (AMD EPYC).", "RPBE single point of a molecule in our DFT code, with a search for lower electronic states (8 atoms): 6 s on 8 vCPUs (AMD EPYC).", "HSE06-D3(BJ) single point of a molecule in our DFT code, with a search for lower electronic states (8 atoms): 18 s on 8 vCPUs (AMD EPYC).", "HSE06-D3(BJ) single point in our DFT code, with a search for lower electronic states (144 atoms): 44 s on one H200.", "rev-vdW-DF2 single points on 3 structures in our DFT code, with a search for lower electronic states (152 atoms): 573 s on 16 vCPUs (AMD EPYC 9R45).", "RPBE single points on 3 structures in our DFT code, with a search for lower electronic states (152 atoms): 1,015 s on 16 vCPUs (Intel Xeon).", "a run of our DFT code that needed more memory (152 atoms): 728 s on 16 vCPUs (Intel Xeon).", "HSE06-D3(BJ) single points on 3 structures in our DFT code, with a search for lower electronic states (152 atoms): 3,416 s on 32 vCPUs (Intel Xeon).", "r²SCAN+rVV10 force constants by finite differences in our DFT code, 4 runs (144 to 152 atoms): 954 to 4,042 s each on 16 vCPUs (AMD EPYC, Intel Xeon).", "r²SCAN+rVV10 force constants by finite differences in our DFT code (8 atoms): 106 s on 8 vCPUs (AMD EPYC)."]}